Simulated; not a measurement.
{"formula": "CrSi2", "space_group": "P6_222", "property": "surface energy and band edges", "of": {"face": "(1 0 -1 1)", "terminations": ["2 Si, with Si at 0.54 Å beneath it as cut", "Si, with CrSi at 0.54 Å beneath it as cut"]}, "method": {"name": "r²SCAN on a slab, with HSE06 for the band edges that are marked so", "program": "dft", "known_error": "In our tests on ten faces, ionisation energies were on average 0.4 eV off in HSE06 and 0.8 in r²SCAN, and up to 1.1 and 1.7 too low (MgO), and seven faces' affinities 0.3 and 0.4 eV off on average, and up to 0.9 and 1.2; the surface energy is untested."}, "notes": ["The slab has no spin, so any moment that Cr would take up at the face is left out.", "The band edges given are the crystal's own.", "Broken Si–Si bonds may be left dangling, and a face that rebonds can have a far lower energy and other band edges.", "The surface stress is rough: in our test on one face of a metal, it went from 0.8 to 1.9 N/m with the mesh and the thickness.", "The cut breaks 34.2 Cr–Si (2.45 to 2.52 Å), 21.8 Si–Si (2.45 to 2.52 Å) and 6.2 Cr–Cr (3.03 Å) bonds per nm², for the two new faces together.", "The slab's two sides differ, so its energy and stress are their means, and any pair of numbers is in the order of the terminations.", "The slab is bare and stoichiometric. A learned potential (PET-OMat) chose its cut and starting positions, from which r²SCAN relaxed it, with its middle held. A reconstruction may have been missed.", "The remaining notes are on the crystal's structure and ground state.", "A real form can lie above another if it is made at high pressure or temperature. DFT can also misrank two forms, as r²SCAN puts rutile above anatase, and hcp Co above bcc.", "r²SCAN puts the magnetic metals Cr, Fe and Co too low in energy beside many of their compounds, so one that has been made can seem unstable, most of all where that element is among its competing phases.", "In an intermetallic compound, boride, carbide or silicide of a transition metal, the gap in r²SCAN can be too wide as well as too narrow."], "caution": "Some of these results are doubtful; see the notes after them.", "structure": {"cell": {"a": 4.365, "c": 6.314}, "sites": [["Cr", "3c", 0.5, 0, 0], ["Si", "6i", 0.1661, 0.3322, 0]], "relaxed_in": "r²SCAN", "starting_structure": "a measured one from the Crystallography Open Database", "slab": {"atoms": 54, "thickness_A": 19.5, "surface_cell": {"a": 4.37, "b": 7.68, "gamma": 73.5}}}, "values": {"mean_surface_energy_J_per_m2": 2.36, "ionisation_energy_eV": [4.85, 4.7], "electron_affinity_eV": [4.27, 4.12], "ionisation_energy_hse06_eV": [5.02, 4.81], "electron_affinity_hse06_eV": [3.64, 3.43], "work_function_eV": [4.92, 4.77], "mean_tensile_surface_stress_averaged_over_directions_N_per_m": 2.8, "outer_atoms_move_out_from_slab_middle_A": [{"Si": 0.01}, {"Si": -0.01}]}, "measured": ["Measured on CrSi2 (C40, P6222): work function 3.9 eV.", "Measured on CrSi2 (P6222): work function 3.9 eV (approximate mid-value of reported values).", "Measured on CrSi2 (P6222): work function 3.7 eV."], "ground_state": {"method": "r²SCAN", "program": "dft", "energy_above_hull_meV_per_atom": 21, "magnetic_order": "none"}, "notes_on_the_results": {"notes": ["The slab has no gap, because its faces have states of their own or charge passes between them. Moments or a larger reconstruction could open a gap and lower the energy.", "HSE06 was run on a mesh that is coarse for a slab with no gap, so its band edges are less sure.", "Another cut of this face gives 2.33 J/m², as the mean of its two sides.", "Another cut of this face gives 2.35 J/m².", "The remaining notes are on the crystal's structure and ground state.", "The crystal lies 21 meV per atom above another structure of this formula, one from the Materials Project in space group I4/mmm."]}, "run_times": {"this_property": ["The learned potential PET-OMat, first guess at the structure, which DFT may not use (9 atoms): 11 s on 4 vCPUs (Intel Xeon).", "The learned potential PET-OMat, screening and relaxations of candidate slabs, 3 runs (at most 128 atoms): from 44 s (1 face) to 2.4 min (14 faces) on 16 vCPUs, summing to 4.0 min.", "r²SCAN relaxation in a fixed cell, 21 runs (cell with vacuum): from 18 s (18 atoms, 36 k-points, 5 steps) to 27 min (108 atoms, 25 k-points, 5 steps) on 16 vCPUs, summing to 2.0 h.", "r²SCAN single point, 29 runs: from 11 s (36 atoms, 15 k-points, cell with vacuum) to 25 min (108 atoms, 56 k-points, cell with vacuum) on 16 vCPUs, summing to 1.9 h.", "r²SCAN single point, 9 runs: from 20 s (9 atoms, 315 k-points) to 4.2 min (9 atoms, 2,080 k-points) on 4 vCPUs, summing to 11 min.", "r²SCAN single point with band energies (27 atoms, 169 k-points, bands at 34 k-points, cell with vacuum): 57 s on 16 vCPUs (AMD EPYC).", "r²SCAN single point with band energies, 2 runs (9 atoms, bands at 1 k-point): 6 s (245 k-points) and 7 s (180 k-points) on 4 vCPUs (AMD EPYC).", "HSE06 single point with band energies (9 atoms, 180 k-points, bands at 2 k-points): 22 s on 16 vCPUs (AMD EPYC).", "HSE06 single point, 7 runs (cell with vacuum): from 72 s (18 atoms, 25 k-points) to 54 min (72 atoms, 9 k-points) on 16 vCPUs (AMD EPYC), summing to 2.6 h.", "HSE06 single point, with its SCF unconverged, 2 runs (cell with vacuum): 7.2 min (72 atoms, 9 k-points) and 13 min (54 atoms, 10 k-points) on 16 vCPUs (AMD EPYC).", "Together these used 111 vCPU-hours.", "These runs were for 7 cuts of its faces together."]}}